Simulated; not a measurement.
{"material": "amorphous Si₇₁Al₂₉ oxynitride with 65% N", "family": "silicate glasses and oxynitrides", "design": {"base": "Si", "second": "Al", "second_percent": 29, "third": null, "third_percent": 0, "fourth": null, "fourth_percent": 0, "nitrogen": 65}, "nominal_atomic_percent": {"Al": 12.08, "N": 37.92, "O": 20.42, "Si": 29.58}, "method": "One cell of this glass, which learned potentials quenched from the melt and DFT then relaxed. One cell's values scatter about the glass's. Springs kept the hot anions from pairing. So fast a quench leaves more disorder than a real glass has, and the composition may really crystallise or unmix. VASP then calculated the cells in r²SCAN+rVV10 at one k-point, without spin. A cell counts as relaxed if no force is over 0.15 eV/Å. A learned potential proposes how the ions follow a strain or a field, and directions in which it slides are pinned. That can leave one cell's modulus a fifth too high. The moduli are Voigt's averages, an upper bound. Neighbours are counted within 1.32 times the cation's usual distance to its three nearest anions, and their means are over the cations. The mean bond length averages each kind of bond's median. The formation energy is from the elements' crystals and molecules, whose runs had their own cutoff and k-meshes, with no correction. The electrons' responses are plain r²SCAN's. The spectrum is of independent electrons on a finer mesh, with the empty bands raised by HSE06's shift. Tauc's line is fitted where α is 30,000 to 200,000 per cm, and no gap is given where it ends well below the cells' lowest transitions. The index is at 633 nm, from ε∞ in a finite field, with that spectrum's dispersion.", "check_against_measurements": {"summary": "Against measurements on dense films and bulk glasses of oxides and oxynitrides, this method's mean error, and its root-mean-square error in a change, were: density 1% low and 5% (45 cases); Young's modulus 18% low and 21% (29 cases); index 1% high and 3% (34 cases); dielectric constant κ 3% low and 37% (76 cases); Tauc gap 13% low and 23% (31 cases, and 1 with no value). Over amorphous materials of all sorts, they were 1% high and 2% for 50 bond lengths, and 1% high and 13% for 53 coordination numbers. No formation energy or thermal conductivity was compared.", "properties": {"density": {"bar": "met", "least_change_taken_as_resolved": "12%"}, "Young's modulus": {"bar": "missed, with an error in a change of 21% (23% among films), against a bar of 11% and 64% for predicting no change", "least_change_taken_as_resolved": "26%"}, "refractive index": {"bar": "missed, with an error in a change of 4.1% among films, against a bar of 3.5% and 19% for predicting no change", "least_change_taken_as_resolved": "7%"}, "dielectric constant κ": {"bar": "missed, with an error in a change of 37% (45% among films), against a bar of 15% and 90% for predicting no change", "least_change_taken_as_resolved": "57%"}, "Tauc gap": {"bar": "missed, with an error in a change of 23%, against a bar of 9% and 39% for predicting no change", "least_change_taken_as_resolved": "26%"}, "mean bond length": {"bar": "missed, with an error in a change of 2.7% among films, against a bar of 2% and 22% for predicting no change", "least_change_taken_as_resolved": "4%"}, "mean coordination number": {"bar": "missed, with an error in a change of 13% (15% among films), against a bar of 10% and 69% for predicting no change", "least_change_taken_as_resolved": "17%"}}}, "atoms_in_the_cell": {"Al": 12, "N": 38, "O": 21, "Si": 30}, "density_g_per_cm3": 2.783, "youngs_modulus_gpa": 163.747, "mean_coordination": 4.024, "mean_bond_length_angstrom": 1.75, "formation_energy_ev_per_atom": -1.718, "static_dielectric_constant": 7.218, "refractive_index": 1.837, "tauc_gap_ev": 4.694, "bulk_modulus_gpa": 110.649, "shear_modulus_gpa": 65.324, "electronic_dielectric_constant": 3.295, "hse06_gap_between_levels_at_gamma_ev": 3.881, "failures": [], "structure_from_the_learned_potential": {"cubic_cell_side_angstrom": 10.68, "positions_angstrom": {"Al": [[9.049, 4.383, 10.257], [1.078, 8.631, 2.549], [8.096, 6.889, 0.894], [3.56, 1.345, 0.204], [2.719, 5.085, 6.617], [5.554, 10.352, 9.44], [8.74, 7.857, 6.221], [9.616, 3.432, 7.517], [0.169, 8.33, 7.711], [0.189, 3.459, 3.141], [9.024, 0.138, 6.969], [6.735, 1.948, 3.394]], "N": [[2.519, 1.388, 6.57], [4.429, 10.446, 7.825], [2.299, 8.158, 4.062], [9.081, 9.023, 7.64], [6.965, 5.544, 4.342], [6.247, 2.79, 1.78], [2.331, 4.168, 10.16], [4.392, 9.458, 2.573], [8.888, 4.68, 6.397], [7.89, 5.161, 9.141], [8.271, 2.762, 10.473], [0.595, 2.053, 4.39], [4.713, 1.698, 3.525], [5.429, 3.888, 10.041], [6.837, 0.119, 3.406], [6.872, 0.047, 6.237], [8.971, 10.66, 9.592], [1.167, 4.844, 2.116], [4.601, 9.801, 4.945], [0.56, 8.847, 9.394], [8.301, 1.873, 7.638], [6.611, 8.963, 8.984], [4.927, 8.18, 6.99], [3.228, 8.062, 9.332], [2.17, 8.609, 1.081], [5.207, 2.256, 6.833], [7.306, 2.747, 4.983], [0.991, 6.442, 10.447], [7.658, 8.442, 4.845], [0.323, 10.429, 2.672], [6.423, 1.192, 9.875], [2.129, 9.046, 6.933], [7.433, 6.944, 7.128], [0.75, 2.467, 1.599], [9.228, 0.124, 5.078], [10.664, 7.705, 5.976], [4.388, 5.131, 5.736], [3.593, 1.96, 9.221]], "O": [[4.578, 4.512, 3.132], [0.273, 0.218, 7.756], [1.647, 5.741, 7.852], [7.64, 7.545, 2.41], [1.966, 4.022, 5.504], [0.363, 2.685, 7.054], [4.319, 10.393, 0.068], [6.651, 5.96, 0.626], [9.325, 4.11, 3.693], [5.109, 7.155, 3.912], [0.752, 0.583, 10.537], [1.023, 10.24, 5.235], [3.77, 4.215, 7.892], [9.414, 5.536, 0.907], [5.486, 6.362, 8.903], [6.49, 4.349, 7.219], [10.646, 7.36, 2.226], [10.445, 4.282, 9.114], [8.674, 7.997, 10.369], [2.616, 0.511, 1.466], [3.469, 2.903, 1.313]], "Si": [[3.558, 8.746, 7.913], [1.866, 3.674, 1.1], [7.703, 10.14, 4.688], [7.747, 5.359, 7.473], [7.082, 7.222, 3.837], [1.199, 5.18, 9.313], [4.701, 3.017, 2.484], [5.037, 3.976, 6.791], [6.147, 7.579, 8.033], [10.664, 10.404, 9.434], [1.81, 7.98, 10.203], [3.415, 9.667, 1.255], [1.366, 2.578, 5.818], [5.109, 0.058, 3.556], [0.292, 6.075, 1.325], [5.212, 5.457, 4.308], [3.99, 8.509, 3.954], [6.546, 2.684, 0.12], [10.657, 0.472, 4.209], [0.938, 0.812, 1.478], [3.912, 1.407, 7.618], [5.38, 9.787, 6.449], [1.36, 8.465, 5.427], [3.827, 3.636, 9.464], [6.888, 1.853, 6.431], [8.293, 9.047, 9.224], [8.183, 4.266, 4.838], [1.6, 0.003, 6.742], [8.055, 1.44, 9.401], [6.331, 5.363, 9.868]]}}, "structure_relaxed_by_dft": {"cubic_cell_side_angstrom": 10.668, "positions_angstrom": {"Al": [[9.038, 4.372, 10.254], [1.07, 8.623, 2.549], [8.09, 6.875, 0.899], [3.535, 1.343, 0.206], [2.713, 5.094, 6.611], [5.543, 10.344, 9.427], [8.736, 7.842, 6.212], [9.611, 3.419, 7.513], [0.176, 8.317, 7.695], [0.199, 3.463, 3.14], [9.007, 0.136, 6.961], [6.725, 1.951, 3.381]], "N": [[2.527, 1.386, 6.547], [4.415, 10.433, 7.821], [2.295, 8.144, 4.058], [9.077, 9.015, 7.627], [6.962, 5.543, 4.337], [6.227, 2.778, 1.77], [2.324, 4.171, 10.151], [4.389, 9.441, 2.564], [8.884, 4.67, 6.39], [7.88, 5.149, 9.133], [8.265, 2.75, 10.471], [0.614, 2.046, 4.373], [4.694, 1.698, 3.525], [5.421, 3.878, 10.02], [6.828, 0.128, 3.398], [6.866, 0.049, 6.231], [8.971, 10.645, 9.588], [1.171, 4.849, 2.127], [4.606, 9.785, 4.934], [0.573, 8.838, 9.375], [8.302, 1.868, 7.629], [6.606, 8.964, 8.964], [4.917, 8.166, 6.983], [3.233, 8.048, 9.335], [2.162, 8.593, 1.083], [5.203, 2.257, 6.833], [7.287, 2.749, 4.973], [0.976, 6.436, 10.443], [7.652, 8.433, 4.843], [0.32, 10.412, 2.671], [6.423, 1.189, 9.843], [2.122, 9.034, 6.932], [7.43, 6.938, 7.127], [0.762, 2.462, 1.609], [9.219, 0.13, 5.07], [10.648, 7.684, 5.962], [4.386, 5.141, 5.733], [3.572, 1.96, 9.209]], "O": [[4.572, 4.513, 3.126], [0.282, 0.226, 7.759], [1.635, 5.745, 7.843], [7.61, 7.553, 2.399], [1.959, 4.035, 5.492], [0.369, 2.679, 7.036], [4.321, 10.388, 0.067], [6.651, 5.932, 0.638], [9.32, 4.095, 3.686], [5.104, 7.15, 3.906], [0.771, 0.589, 10.52], [1.012, 10.225, 5.235], [3.758, 4.215, 7.88], [9.399, 5.526, 0.913], [5.485, 6.362, 8.902], [6.485, 4.345, 7.202], [10.617, 7.356, 2.241], [10.431, 4.272, 9.101], [8.66, 7.97, 10.349], [2.617, 0.499, 1.476], [3.458, 2.904, 1.31]], "Si": [[3.555, 8.732, 7.912], [1.863, 3.679, 1.103], [7.693, 10.132, 4.675], [7.742, 5.353, 7.464], [7.074, 7.218, 3.833], [1.188, 5.181, 9.306], [4.685, 3.013, 2.485], [5.029, 3.976, 6.779], [6.142, 7.575, 8.023], [10.662, 10.391, 9.426], [1.806, 7.964, 10.197], [3.419, 9.642, 1.241], [1.373, 2.582, 5.798], [5.1, 0.06, 3.544], [0.286, 6.071, 1.336], [5.21, 5.453, 4.303], [3.982, 8.503, 3.946], [6.535, 2.673, 0.114], [10.647, 0.475, 4.202], [0.94, 0.807, 1.483], [3.907, 1.412, 7.612], [5.373, 9.778, 6.44], [1.358, 8.448, 5.425], [3.815, 3.634, 9.453], [6.88, 1.858, 6.424], [8.288, 9.031, 9.208], [8.179, 4.26, 4.836], [1.602, 0.009, 6.741], [8.056, 1.432, 9.395], [6.323, 5.353, 9.861]]}}, "run_times": ["melt and quench on the learned potential PET-MAD-S 1.6 (with VASP's single points, to correct its pressure), 6 runs (98 to 103 atoms): 4,408 to 7,972 s each on 4 vCPUs (AMD EPYC, Intel Xeon).", "r²SCAN+rVV10 relaxation in VASP, 6 runs (98 to 103 atoms): 160 to 471 s each on 16 vCPUs (AMD EPYC, Intel Xeon).", "r²SCAN response to a field in VASP, 4 runs (98 to 103 atoms): 482 to 956 s each on 16 vCPUs (AMD EPYC, Intel Xeon).", "r²SCAN+rVV10 force constants in VASP, 4 runs (98 to 103 atoms): 422 to 662 s each on 16 vCPUs (AMD EPYC, Intel Xeon).", "r²SCAN+rVV10 elastic constants in VASP, 6 runs (98 to 103 atoms): 529 to 853 s each on 16 vCPUs (AMD EPYC, Intel Xeon).", "HSE06 levels in VASP, 4 runs (98 to 103 atoms): 84 to 250 s each on 16 vCPUs (AMD EPYC, Intel Xeon).", "r²SCAN optical spectrum in VASP, 4 runs (98 to 103 atoms): 417 to 597 s each on 16 vCPUs (AMD EPYC, Intel Xeon)."]}